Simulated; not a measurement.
{"formula": "C9H16N2O3", "space_group": "P-1", "property": "band gap", "method": {"name": "HSE06, without phonons or spin–orbit coupling, but for the values that name the coupling", "program": "dft", "known_error": "In our tests on crystals of molecules or rare-gas atoms, HSE06's gap was 2 to 4.6 eV narrower than our G₀W₀'s and 3.8 narrower than one measured band gap, though 0.3 above one edge of absorption."}, "notes": ["Coordinates of k are in the reciprocal axes of the conventional cell."], "values": {"band_gap_eV": 5.44, "gap_type": "direct", "valence_top_at": "zone-boundary point k = (0.5, 0.5, 0)", "conduction_bottom_at": "zone-boundary point k = (0.5, 0.5, 0)", "least_direct_gap_eV": 5.44, "band_gap_with_spin_orbit_eV": 5.44}, "structure": {"cell": {"a": 5.662, "b": 7.973, "c": 11.587, "alpha": 84.53, "beta": 78.19, "gamma": 71}, "sites": [["C", "2i", 0.0181, 0.1383, 0.3094], ["C", "2i", 0.0883, 0.4555, 0.6676], ["C", "2i", 0.1294, 0.6963, 0.866], ["C", "2i", 0.1552, 0.27, 0.7247], ["C", "2i", 0.217, 0.7364, 0.6165], ["C", "2i", 0.2564, 0.0478, 0.1123], ["C", "2i", 0.2787, 0.5509, 0.675], ["C", "2i", 0.4327, 0.8152, 0.6082], ["C", "2i", 0.485, 0.4323, 0.8537], ["H", "2i", 0.0329, 0.1992, 0.7054], ["H", "2i", 0.1029, 0.4643, 0.2915], ["H", "2i", 0.0832, 0.4475, 0.5748], ["H", "2i", 0.1492, 0.8369, 0.4621], ["H", "2i", 0.13, 0.2736, 0.8206], ["H", "2i", 0.1916, 0.9507, 0.0781], ["H", "2i", 0.3262, 0.1248, 0.0387], ["H", "2i", 0.3519, 0.193, 0.6901], ["H", "2i", 0.4052, 0.9804, 0.1624], ["H", "2i", 0.3807, 0.9474, 0.5667], ["H", "2i", 0.391, 0.3638, 0.9254], ["H", "2i", 0.3945, 0.6628, 0.2121], ["H", "2i", 0.3948, 0.2689, 0.4453], ["H", "2i", 0.3975, 0.5106, 0.1091], ["H", "2i", 0.4673, 0.4731, 0.6301], ["H", "2i", 0.4725, 0.827, 0.6947], ["O", "2i", 0.1223, 0.7044, 0.9718], ["O", "2i", 0.1651, 0.0119, 0.354], ["O", "2i", 0.169, 0.7224, 0.504], ["N", "2i", 0.0492, 0.1698, 0.1903], ["N", "2i", 0.2991, 0.5682, 0.7971]], "relaxed_in": "r²SCAN+rVV10", "starting_structure": "a measured one from the Crystallography Open Database"}, "ground_state": {"method": "r²SCAN+rVV10", "program": "dft", "energy_above_hull_meV_per_atom": 127, "band_gap_eV": 4.35, "magnetic_order": "none"}, "notes_on_the_results": {"notes": ["The conduction bands are as low at a point near k = (0.4, 0.24, −0.14), to within 0.01 eV.", "Spin–orbit coupling doesn't change the gap in r²SCAN on this structure, and so is taken not to change HSE06's."]}, "run_times": {"this_property": ["HSE06 single point with band energies (60 atoms, 16 k-points, bands at 5 k-points): 29 s on 16 vCPUs (Intel Xeon).", "r²SCAN single point, 2 runs (60 atoms): 5 s (24 k-points) and 18 s (100 k-points) on 16 vCPUs (AMD EPYC).", "r²SCAN single point with band energies, 3 runs (60 atoms, 24 k-points): from 13 s (bands at 15 k-points) to 21 s (bands at 111 k-points) on 16 vCPUs (AMD EPYC), summing to 49 s.", "r²SCAN+SOC single point with band energies (60 atoms, 24 k-points, with a search for the band edges over many further k-points): 27 s on 16 vCPUs (AMD EPYC).", "Together these used 34 vCPU-minutes.", "Of these, the runs added for a study of the band edges with spin–orbit coupling (methods run: r²SCAN, r²SCAN+SOC) used 26 vCPU-minutes.", "A calculation may also rest on runs that weren't added for it."]}}